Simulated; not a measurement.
{"material": "amorphous Fe₃₉Co₃₁B₂₀Si₁₀", "nominal_atomic_percent": {"B": 20.0, "Co": 31.0, "Fe": 39.0, "Si": 10.0}, "how_its_cells_were_made": "The learned potential PET-OMat-S 1.0 cooled 4 melts of about 100 atoms (starting temperature 2600 to 2900 K) at 72 to 79 K/ps, with its pressure corrected to DFT's, to 45% of their starting temperature, and then to 300 K in a few ps. VASP, in r²SCAN at one k-point, with collinear spin from a ferromagnetic start, then relaxed each glass's atoms and volume at 0 K. So fast a quench leaves more disorder than a real glass has, and the composition may really crystallise or unmix.", "cell": "Number 3 of 4. One cell's values scatter about the glass's.", "atoms_in_the_cell": {"B": 20, "Co": 30, "Fe": 38, "Si": 10}, "structure": {"method": "A learned potential's quench, relaxed in r²SCAN by VASP.", "cubic_cell_side_angstrom": 9.971, "positions_angstrom": {"B": [[3.33, 7.74, 8.01], [9.76, 0.97, 5.75], [1.78, 8.01, 5.59], [3.65, 2.76, 0.75], [6.6, 9.75, 0.0], [4.89, 9.79, 3.04], [6.66, 8.91, 8.28], [0.52, 4.43, 0.23], [1.57, 2.71, 7.86], [9.52, 6.71, 6.36], [5.2, 6.84, 0.47], [1.79, 0.75, 2.62], [6.13, 6.57, 1.98], [6.63, 9.23, 3.12], [0.64, 4.13, 3.36], [2.91, 1.09, 1.1], [3.27, 9.59, 0.28], [7.62, 3.8, 1.0], [2.38, 1.48, 4.14], [1.81, 7.31, 1.67]], "Co": [[1.41, 6.24, 9.88], [0.3, 2.4, 9.59], [1.46, 6.89, 7.28], [5.57, 5.52, 3.83], [1.76, 2.6, 1.73], [4.1, 4.98, 0.37], [7.91, 2.35, 2.76], [8.78, 4.9, 6.71], [3.58, 7.1, 6.05], [5.54, 8.6, 1.43], [7.44, 5.02, 2.59], [2.16, 7.35, 3.77], [2.55, 9.24, 6.95], [9.53, 3.73, 1.74], [7.8, 7.58, 2.64], [5.06, 8.0, 3.92], [8.12, 6.29, 4.83], [6.24, 0.98, 2.17], [1.21, 9.75, 4.67], [2.29, 3.49, 4.08], [8.57, 4.13, 9.22], [8.15, 9.59, 1.44], [9.82, 7.92, 0.62], [8.86, 4.13, 4.19], [3.39, 7.6, 0.15], [4.91, 4.82, 6.68], [6.47, 5.32, 0.27], [0.45, 0.86, 7.75], [8.07, 2.23, 5.24], [6.11, 2.46, 6.51]], "Fe": [[6.16, 3.31, 8.95], [3.94, 6.6, 2.28], [0.49, 8.92, 2.52], [3.06, 9.07, 2.26], [6.31, 0.98, 8.29], [0.32, 2.01, 3.86], [8.72, 5.85, 0.79], [6.0, 3.05, 3.8], [7.84, 0.17, 6.59], [7.25, 7.65, 9.86], [5.71, 3.22, 1.38], [9.36, 6.79, 8.52], [1.91, 5.1, 2.0], [0.92, 5.59, 5.08], [3.62, 9.76, 4.8], [7.67, 1.8, 0.21], [9.91, 6.17, 2.8], [5.98, 0.67, 4.72], [9.9, 8.81, 6.61], [7.67, 7.56, 7.12], [0.34, 3.14, 6.01], [4.14, 2.64, 5.23], [7.27, 8.46, 4.92], [2.15, 1.63, 6.18], [8.7, 9.51, 8.94], [1.16, 0.13, 0.53], [5.28, 6.87, 8.32], [4.9, 1.15, 0.3], [2.66, 1.12, 8.85], [0.64, 4.6, 8.04], [3.97, 2.98, 7.98], [3.93, 1.66, 2.83], [5.41, 8.84, 6.54], [8.61, 0.17, 3.94], [2.47, 4.3, 6.51], [8.47, 2.3, 7.71], [4.57, 9.25, 8.77], [2.32, 3.75, 9.51]], "Si": [[3.97, 4.07, 2.64], [9.69, 7.89, 4.44], [6.89, 4.4, 5.53], [3.23, 5.64, 8.26], [4.31, 0.87, 6.91], [5.88, 6.68, 5.78], [1.22, 8.64, 8.75], [7.02, 5.4, 8.01], [9.66, 1.35, 1.69], [3.39, 5.45, 4.53]]}}, "density": {"method": "The volume that VASP's r²SCAN gave after the learned potential's quench.", "known_error": "Against 31 measured amorphous metals it was 3% high on average, and its root-mean-square error in a change was 9%.", "g_per_cm3": 7.35}}